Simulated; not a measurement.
{"formula": "CaTaO2N", "space_group": "Pmc2_1", "property": "relaxed structure and ground state", "method": {"name": "rev-vdW-DF2", "program": "VASP 6.6.1", "in_general": "The crystal is relaxed with density functional theory in VASP, a plane-wave PAW code, using rev-vdW-DF2, a nonlocal van der Waals functional, with spin. DFT starts from a learned potential's guess (PET-MAD or PET-OMat) where that lies near the starting structure, and from the starting structure too where the guess goes far. A few collinear magnetic orders are tried wherever a moment survives, and the relaxation keeps the starting symmetry unless such an order lowers it. All this is at 0 K, for perfectly ordered crystals, without zero-point energy, spin–orbit coupling or a Hubbard U. VASP gives the energies, forces and stresses, and our own optimiser moves the atoms and the cell, with the stress corrected for the finite cutoff.", "caveats": ["The real crystal has O and N mixed. This is an ordered model of it."]}, "structure": {"cell": {"a": 7.8, "b": 5.555, "c": 5.676}, "sites": [["Ca", "2a", 0, 0.2349, 0], ["Ca", "2b", 0.5, 0.2585, 0.0886], ["Ta", "4c", 0.2544, 0.2641, 0.5497], ["O", "2a", 0, 0.3336, 0.5553], ["O", "2b", 0.5, 0.1494, 0.506], ["O", "4c", 0.201, 0.0401, 0.2391], ["N", "4c", 0.2976, 0.4628, 0.8222]], "relaxed_in": "rev-vdW-DF2", "starting_structure": "a calculated one from the Materials Project", "before_relaxation": {"space_group": "Pmc2_1", "cell": {"a": 7.858, "b": 5.597, "c": 5.715}, "sites": [["Ca", "2a", 0, 0.2321, 0], ["Ca", "2b", 0.5, 0.2577, 0.0868], ["Ta", "4c", 0.2541, 0.2654, 0.5494], ["O", "2a", 0, 0.332, 0.5555], ["O", "2b", 0.5, 0.1533, 0.5084], ["O", "4c", 0.202, 0.0376, 0.2414], ["N", "4c", 0.296, 0.4643, 0.8212]]}}, "values": {"volume_Å3_per_atom": 12.3, "density_g_per_cm3": 7.21, "formation_energy_eV_per_atom": -2.593, "band_gap_eV": 1.65, "least_direct_gap_eV": 1.69, "magnetic_order": "none"}, "notes_on_the_results": {"notes": ["Relaxed CaTaO₂N: space group Pmc2_1, 20 atoms in the primitive cell, 12.30 Å³ per atom, 7.21 g/cm³", "Neighbours: Ca1 has 6 O at 2.34 to 2.64 Å and 2 N at 2.83 Å [2 more O at 3.17 to 3.20 Å]. Ca2 has 4 O (1 at 2.31, 1 at 2.45 and 2 at 2.76 Å) and 4 N (2 at 2.46 and 2 at 2.58 Å). Ta has 2 N at 1.93 and 2.02 Å and 4 O at 2.02 to 2.20 Å [TaN₂O₄ octahedron, angles 84 to 96°]. O1 and O2 have 2 Ta at 2.02 to 2.03 Å (141 to 158° apart) and 2 Ca at 2.31 to 2.58 Å. O3 has 2 Ta at 2.05 and 2.20 Å and 3 Ca (1 at 2.34, 1 at 2.64 and 1 at 2.76 Å). N has 2 Ta at 1.93 and 2.02 Å (156° apart) and 3 Ca (1 at 2.46, 1 at 2.58 and 1 at 2.83 Å). The shortest Ca–Ta distance is 3.24 Å, Ta–Ta 3.83 Å and Ca–Ca 3.86 Å.", "Formation energy: −2.593 eV per atom, from fcc Ca (space group Fm-3m), bcc Ta (space group Im-3m), O₂ molecules and N₂ molecules.", "Magnetism: no moments survive from a start with parallel spins.", "Band gap (rev-vdW-DF2): 1.65 eV, indirect, from the zone-boundary point k = (0.5, 0, 0) to Γ. The least direct gap is 1.69 eV, at Γ. Here k is in the reciprocal axes of the conventional cell."]}, "run_times": {"this_calculation": ["The learned potential PET-MAD, first guess at the structure, which DFT may not use (20 atoms): 10 s on 4 vCPUs (AMD EPYC).", "VASP, rev-vdW-DF2 single point, 2 runs (20 atoms): 1.9 min (24 k-points, spin-polarised, light settings) and 6.7 min (90 k-points) on 32 vCPUs (AMD EPYC).", "The learned potential PET-OMat, finite-difference Hessian to precondition DFT's relaxation (20 atoms): 9 s on 4 vCPUs (AMD EPYC).", "VASP, rev-vdW-DF2 relaxation (20 atoms, 24 k-points, 3 steps): 5.4 min on 32 vCPUs (AMD EPYC).", "VASP, rev-vdW-DF2 single point with band energies (20 atoms, 36 k-points, bands at 110 k-points): 5.2 min on 32 vCPUs (AMD EPYC).", "Together these used 10 vCPU-hours."]}}